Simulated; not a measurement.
{"formula": "Ac2PuO6", "space_group": "Pnnm", "property": "magnetic ordering temperature, exchange couplings and magnons", "method": {"name": "r²SCAN+U (U = 1 eV on Pu) fit to collinear orders' energies, with a classical Monte Carlo", "program": "The DFT code and UppASD 6.0.2", "known_error": "Our tests had too few crystals with such spins to give its error."}, "notes": ["These values belong to the calculated collinear order, which may well not be the real one, and another order would have others.", "The couplings are from the energies of collinear orders, with the relaxed crystal held. 11 runs were made, in cells of up to 36 atoms. The k-meshes have 12 to 24 points.", "The Curie–Weiss temperature is much rougher than an ordering temperature, and can have the wrong sign where couplings compete.", "With the same couplings, quantum spins S would have mean-field and Curie–Weiss temperatures (S + 1)/S times as large as these classical ones.", "With a U the couplings and magnons may still be too strong. Classical spins order too low, which can hide that in the temperature.", "The remaining notes are on the crystal's structure and ground state.", "r²SCAN+U can choose the wrong magnetic order, or give one to a crystal that really has none."], "caution": "The crystal's structure or ground state is in some doubt; see the notes after the results.", "values": {"curie_temperature_K": null}, "structure": {"cell": {"a": 6.064, "b": 6.173, "c": 9.641}, "sites": [["Ac", "4e", 0, 0, 0.28], ["Pu", "2c", 0, 0.5, 0], ["O", "4g", 0.2798, 0.3391, 0], ["O", "8h", 0.1515, 0.6909, 0.1562]], "relaxed_in": "r²SCAN+U (U = 1 eV on Pu)", "starting_structure": "a calculated one from the Alexandria database"}, "ground_state": {"method": "r²SCAN+U", "program": "dft", "energy_above_hull_meV_per_atom": 81, "magnetic_order": "ferromagnetic", "kind_of_order_is_decided_in_this_method": false}, "notes_on_the_results": {"notes": ["Because of the f moments of Pu, none of the figures below is given as a value.", "They are fitted to E = −Σ J e·e over pairs of unit vectors, so a positive J favours parallel spins. There are 4 couplings, out to 8.7 Å, which take in those of longer bonds. The fit has no separate term for one bond within that reach, at 8.65 Å, so its coupling is either missing or taken in by others. The fit misses the energies by 0.00 meV per spin, where those energies span 0.60 meV per spin. The spins are Pu 2.0 μB, by the orders' net moments. Spin–orbit coupling is left out, and the functional describes the f moments of Pu badly, so what follows may be far from the truth. One of the orders lies 0.22 meV per spin below the calculated order.", "The chief couplings in meV, each with the first atom's number of such neighbours: Pu–Pu +0.04 (2 at 6.06 Å), −0.20 (2 at 6.17 Å), +0.05 (8 at 6.48 Å), 0.00 (2 at 8.65 Å).", "All of one atom's couplings add up to: Pu +0.04 meV.", "Cooled in UppASD, the model ends in a spiral with a period of about 14 Å, 0.24 meV per spin below this order. That gain is 92.9% of the cooled state's energy. In that state the Pu–Pu pairs at 6.17 Å that are parallel in this order have a mean cosine of −0.90, and the Pu–Pu pairs at 6.48 Å that are parallel in this order have a mean cosine of +0.22.", "In a classical Monte Carlo (UppASD) the cooled state orders at 0.99 K, against 2.0 K in mean field. That state isn't the collinear order that was calculated. The Curie–Weiss temperature is +0.14 K for these classical spins.", "The remaining notes are on the crystal's structure and ground state.", "The ground state's moments on plutonium are the spins alone, without the orbital moments that spin–orbit coupling brings. The real moments on plutonium, and their order, may be quite different, or they may vanish.", "The magnetic order is undecided, since the lowest states are too close to rank with confidence.", "The gap depends on the order: in r²SCAN+U and on the same k-points, another state, with opposed spins and no net moment, has a gap that is 0.13 eV wider."]}, "run_times": {"this_property": ["r²SCAN+U single point, 7 runs (36 atoms, spin-polarised): from 47 s to 95 s (both of those: 16 k-points) on 16 vCPUs, summing to 9.4 min.", "r²SCAN+U single point, 4 runs (spin-polarised): from 83 s (18 atoms, 24 k-points) to 4.4 min (36 atoms, 12 k-points) on 4 vCPUs (Intel Xeon), summing to 11 min.", "UppASD, classical Heisenberg Monte Carlo temperature scan with the model's ground state (2 spins and 14 couplings per cell, supercells of some thousands of spins): 44 s on 16 vCPUs (AMD EPYC).", "Together these used 3.5 vCPU-hours."]}}